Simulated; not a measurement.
{"formula": "AgP3S6", "space_group": "P2/c", "property": "relaxed structure and formation energy", "method": {"name": "r²SCAN+rVV10", "program": "dft", "known_error": "On crystals of molecules or chains in our tests, it missed measured formation enthalpies by 0.07 eV per atom and volumes by 3% on average. Its competing phases and elements may have used one too. Put on one zero, their energies agreed within 0.13 meV per atom in nine of ten, but about one magnetic run in fifty ended in another state."}, "notes": ["A learned potential took the relaxation's first steps, and DFT finished it. No distortion of lower symmetry was looked for, except any that an order of spins or orbitals brings, so the crystal may be unstable against one.", "The hull is built from a list of measured and predicted phases of these elements, in the same method. Most of those were relaxed by a learned potential and then loosely by DFT, which in a few left the potential's cell as it was.", "In our tests the cohesive energies of 22 transition metals missed by 0.4 eV per atom on average, and a compound carries its elements' errors in proportion.", "A label such as P1 counts that element's sites, in the structure's order.", "The formation energy is relative to fcc Ag, black P (measured enthalpies usually start from red P or else from white P, which lies higher) and orthorhombic S₈.", "Our list of phases has no other structure of this formula, so none was compared.", "r²SCAN+rVV10 puts Cu's and Ag's filled d levels too high, so such a compound's gap is typically 0.6 to 1.1 eV too narrow, and can close."], "values": {"formation_energy_eV_per_atom": -0.19, "energy_above_hull_meV_per_atom": 44, "cohesive_energy_eV_per_atom": 3.42, "band_gap_eV": 1.9, "gap_is_direct": true, "least_direct_gap_eV": 1.9, "density_g_per_cm3": 3.02, "volume_Å3_per_atom": 21.62, "magnetic_order": "none", "dimensions_of_bonding": 1, "is_polar": false, "nearest_neighbours_Å": {"P–S": 1.98, "Ag–S": 2.6}, "neighbours": {"Ag": "6 S (2 at 2.60, 2 at 2.90 and 2 at 2.99 Å) and 2 Ag at 3.12 Å [AgS₆ octahedron, uneven bonds, angles 71 to 113°]", "P1": "4 S (2 at 2.21 and 2 at 2.51 Å, the nearest two 99° apart)", "P2": "3 S (1 at 1.98, 1 at 2.02 and 1 at 2.11 Å) and 1 P at 2.22 Å", "S1": "2 P at 2.11 and 2.21 Å (108° apart) and 1 Ag at 2.90 Å", "S2": "2 P at 2.02 and 2.51 Å (101° apart)", "S3": "1 P at 1.98 Å and 2 Ag at 2.60 and 2.99 Å"}, "lowest_mixture_of_other_formulas": [{"formula": "P4S7", "space_group": "P2_1/c", "share_of_atoms": 0.619, "formation_energy_eV_per_atom": -0.223, "structure_is_from": "the Materials Project"}, {"formula": "Ag2PS3", "space_group": "P2_12_12_1", "share_of_atoms": 0.3, "formation_energy_eV_per_atom": -0.262, "structure_is_from": "the Materials Project"}, {"formula": "P4S9", "space_group": "P2_1/c", "share_of_atoms": 0.081, "formation_energy_eV_per_atom": -0.213, "structure_is_from": "the Materials Project"}], "energy_above_that_mixture_meV_per_atom": 44}, "structure": {"cell": {"a": 6.692, "b": 11.42, "c": 5.857, "beta": 104.94}, "sites": [["Ag", "2e", 0, 0.0472, 0.25], ["P", "2e", 0, 0.3805, 0.25], ["P", "4g", 0.1715, 0.2434, 0.7979], ["S", "4g", 0.2248, 0.2543, 0.4593], ["S", "4g", 0.2437, 0.3915, -0.0103], ["S", "4g", 0.2934, 0.0968, 0.9528]], "relaxed_in": "r²SCAN+rVV10", "before_relaxation": {"source": "a calculated one from the Open Quantum Materials Database", "space_group": "P2/c", "cell": {"a": 7.033, "b": 11.457, "c": 5.919, "beta": 106.66}, "sites": [["Ag", "2e", 0, 0.0473, 0.25], ["P", "2e", 0, 0.3828, 0.25], ["P", "4g", 0.1655, 0.2446, 0.8046], ["S", "4g", 0.2173, 0.2574, 0.4693], ["S", "4g", 0.2335, 0.3919, 0.0023], ["S", "4g", 0.2839, 0.0978, 0.9614]]}}, "notes_on_the_results": {"notes": ["Through its 6 S, Ag shares edges with 2 Ag and 1 P, and corners with 6 P. Through its 4 S, P1 shares an edge with 1 Ag, and corners with 4 P (P–S–P 101 to 108°). Through its 3 S, P2 shares corners with 3 Ag and 2 P (P–S–P 101 to 108°).", "The strongest bonds, judged by their lengths, form chains, and the shortest contact between those is P–S at 3.20 Å.", "No moments survive from a start with parallel spins.", "The band gap is direct, at a point near k = (0.3, 0, −0.36). The conduction bands are as low at a point near k = (0.05, 0, −0.25), to within 0.01 eV. Here k is in the reciprocal axes of the conventional cell."]}, "run_times": {"relaxation_and_ground_state": ["The learned potential PET-MAD, first guess at the structure, which DFT may not use (20 atoms): 15 s on 4 vCPUs (AMD EPYC).", "r²SCAN+rVV10 single point (20 atoms, 24 k-points, spin-polarised): 7 s on 16 vCPUs (AMD EPYC).", "r²SCAN+rVV10 relaxation, 2 runs (20 atoms): 13 s (100 k-points, 2 steps) and 20 s (24 k-points, 12 steps) on 16 vCPUs (AMD EPYC).", "r²SCAN+rVV10 single point with band energies, 4 runs (20 atoms, 24 k-points): from 8 s (bands at 30 k-points) to 16 s (bands at 56 k-points) on 16 vCPUs (AMD EPYC), summing to 49 s.", "Together these used 25 vCPU-minutes."]}}